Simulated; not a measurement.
{"formula": "LaSc3Fe", "space_group": "Pm-3m", "property": "electric field gradients and quadrupole couplings", "method": {"name": "r²SCAN", "program": "dft", "known_error": "In our tests on 74 crystals, none a known magnet or with a U, 83 quadrupole couplings lay typically 10% from the measured ones, but small ones can be far off, and in four salts with nearly degenerate d orbitals Fe's Mössbauer splittings were mostly 1.6 to 3 times too large."}, "notes": ["The gradients are for atoms at rest. Vzz is the tensor's principal value of largest size. A coupling is the size of eQVzz/h, for the isotope's tabulated quadrupole moment Q (Stone, IAEA, INDC(NDS)-0833, 2021).", "The gradients are those of the magnetic state, whose order, uneven filling of the orbitals or slight distortion can give a site a gradient or an asymmetry that the structure's symmetry forbids. Where it makes a site's atoms differ, the largest is given. An NQR line leaves out the hyperfine field of that order, which would split it.", "The remaining notes are on the crystal's structure and ground state.", "r²SCAN puts the magnetic metals Cr, Fe and Co too low in energy beside many of their compounds, so one that has been made can seem unstable, most of all where that element is among its competing phases.", "r²SCAN can give a metal moments that are too large, or that the real one lacks, and can choose the wrong order."], "caution": "Some of these results are doubtful; see the notes after them.", "structure": {"cell": {"a": 4.983}, "sites": [["La", "1a", 0, 0, 0], ["Sc", "3c", 0, 0.5, 0.5], ["Fe", "1b", 0.5, 0.5, 0.5]], "relaxed_in": "r²SCAN", "starting_structure": "a calculated one from the Alexandria database"}, "values": {"sites": {"La": {"Vzz_1e21_V_per_m2": 0.17, "asymmetry": 0.0, "isotope": "139La", "quadrupole_coupling_size_MHz": 0.853, "highest_NQR_line_MHz": 0.183}, "Sc": {"Vzz_1e21_V_per_m2": -5.64, "asymmetry": 0.0, "Vzz_axis": "along ⟨100⟩ (towards a neighbouring Fe)", "isotope": "45Sc", "quadrupole_coupling_size_MHz": 30.0, "highest_NQR_line_MHz": 6.43}, "Fe": {"Vzz_1e21_V_per_m2": 0.01}}}, "ground_state": {"method": "r²SCAN", "program": "dft", "energy_above_hull_meV_per_atom": 127, "magnetic_order": "antiferromagnetic"}, "notes_on_the_results": {"notes": ["Among the atoms of Sc, Vzz lies along 3 different directions.", "At La and Fe, a coarser mesh of k-points may change the gradient by up to a quarter, or by 0.04 × 10²¹ V/m² where it is small.", "At Fe the asymmetry comes out as 0.00. Only Vzz is given as a value, and it shows only that the gradient is near zero, since in a metal so small a one may be mostly the k-mesh's noise."]}, "run_times": {"this_property": ["r²SCAN single point with electric field gradients, 2 runs (10 atoms, spin-polarised): 82 s (810 k-points) and 2.0 min (1,620 k-points) on 16 vCPUs (AMD EPYC)."]}}